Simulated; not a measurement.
{"formula": "MgSnAsP", "space_group": "I2_12_12_1", "property": "point defect", "of": {"defect": "As on P's site"}, "method": {"name": "DD-RSH-CAM supercell at one k-point, with the atoms held where r²SCAN+rVV10 left them after a search in PBEsol, and corrected for its size", "program": "VASP 6.6.1, with our DFT code for the band gap and the permittivities, and pydefect 0.10.1 for the correction", "known_error": "This sort of defect wasn't checked systematically, but donors' levels deeper than 0.1 eV were 0.4 eV from measured ones on average, and anion vacancies' 0.2 eV."}, "notes": ["Charges from +2 to −2 were calculated, in a supercell of 48 atoms whose images lie 11.1 Å apart. There, at one mean-value k-point, away from Γ, VASP relaxed 17 defect structures with PBEsol, and then, with r²SCAN+rVV10, the best at each charge that the defect held. A relaxation stops, often at its first step in the second functional, once it is predicted to gain under 4 meV more in the first or 8 meV in the second, and that gain is counted. One that runs out of steps may have up to 50 meV left. The size correction (after Kumagai and Oba) uses a static permittivity of 10.9 to 11.8 by axis.", "An electron that might trap itself beside it wasn't sought. Only the nearest neighbours are listed, so longer bonds may be left out.", "The remaining notes are on the crystal's structure and ground state.", "The gap in r²SCAN+rVV10 is typically 20 to 30% too narrow, by our tests."], "values": {"host_band_gap_eV": 1.86, "stable_charges": [0], "transition_levels": []}, "structure": {"cell": {"a": 5.934, "b": 6.011, "c": 11.674}, "sites": [["Mg", "4c", 0, 0.25, 0.1169], ["Sn", "4c", 0, 0.25, 0.6235], ["As", "4a", 0.7562, 0, 0.25], ["P", "4b", 0.25, 0.9916, 0]], "relaxed_in": "r²SCAN+rVV10", "starting_structure": "a calculated one from the Open Quantum Materials Database"}, "ground_state": {"method": "r²SCAN+rVV10", "program": "our DFT code", "energy_above_hull_meV_per_atom": 3, "magnetic_order": "none"}, "notes_on_the_results": {"notes": ["VASP then ran DD-RSH-CAM on one of the defect's structures and on the perfect cell, with the atoms held. Those are the states that were stable in r²SCAN or might become so, and the hybrid hasn't tested any other charge. The valence-band top is the perfect cell's highest level, moved by r²SCAN's step from its k-point to the true top, and the gap of 1.9 eV is DD-RSH-CAM's by our DFT code. These values leave out spin–orbit coupling, which narrows the ground state's gap by 0.04 eV. DD-RSH-CAM's share of exact exchange falls from 100% at short range to 11% at long range, which is the inverse of the crystal's electronic permittivity, and is half way between at 0.4 Å.", "The defect is neutral at every Fermi level, with no level found in the gap. No positive state was found to be stable in the gap. No negative state was found to be stable in the gap.", "Counting from the valence-band top, the study from r²SCAN+rVV10's energies, in HSE06's gap of 1.7 eV, has no level in the gap.", "At a charge of 0, it has 2 Sn at 2.60 Å and 2 Mg at 2.61 Å, where P had 2 Sn at 2.53 Å and 2 Mg at 2.54 Å."]}, "run_times": {"this_property": ["Our DFT code, r²SCAN DFPT permittivity and Born charges with their ground state (8 atoms, 135 k-points, 540-point k-mesh for the density and further k-points of its own for the field's response): 61 s on 16 vCPUs (AMD EPYC).", "Our DFT code, RPA@r²SCAN dielectric matrix at one q-point with its ground state (8 atoms, 4 k-points, 869 empty bands, 150 eV screening cutoff): 12 s on 16 vCPUs (AMD EPYC).", "Our DFT code, DD-RSH-CAM single point (8 atoms, 75 k-points): 62 s on 16 vCPUs (AMD EPYC).", "Our DFT code, DD-RSH-CAM's screened stand-in single point with band energies (8 atoms, 75 k-points, bands at 3 k-points): 96 s on 16 vCPUs (AMD EPYC).", "Our DFT code, r²SCAN single point, 2 runs (8 atoms): 4 s (48 k-points) and 14 s (200 k-points) on 4 vCPUs.", "Our DFT code, r²SCAN single point with band energies, 3 runs (8 atoms): from 5 s (5×5×5 k-mesh, bands at 4 k-points) to 22 s (48 k-points, bands at 76 k-points) on 4 vCPUs, summing to 41 s.", "Our DFT code, HSE06 single point with band energies (8 atoms, 75 k-points, bands at 3 k-points): 69 s on 16 vCPUs (AMD EPYC).", "Our DFT code, r²SCAN DFPT Γ-point phonons, permittivity and Born charges with their ground state (8 atoms, 135 k-points, 540-point k-mesh for the density and further k-points of its own for the field's response): 82 s on 16 vCPUs (AMD EPYC).", "pydefect, finite-size charge corrections, 16 runs: 2 to 3 s each on 4 vCPUs, summing to 36 s.", "Its runs, timed or not, include those on the perfect crystal, and the semilocal search for the defect's structures."]}}